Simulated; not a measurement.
{"formula": "NaBiNiO4", "space_group": "Imma", "property": "relaxed structure and formation energy", "method": {"name": "r²SCAN+U (U = 2.4 eV on Ni)", "program": "dft", "known_error": "On oxides and halides with a U in our tests, it missed measured formation enthalpies by 0.03 eV per atom and volumes by 1% on average. Its competing phases and elements may have used any of our builds. Put on one zero, their energies agreed within 0.13 meV per atom in nine of ten, but about one magnetic run in fifty ended in another state."}, "notes": ["A learned potential took the relaxation's first steps, and DFT finished it. No distortion of lower symmetry was looked for, except any that an order of spins or orbitals brings, so the crystal may be unstable against one.", "The values with spin–orbit coupling rest on a further run, with no atom moved and the spins started along c. All the others leave it out. In our tests on four compounds of Pb, formation energies lay 0.12 eV per atom below measured enthalpies on average without the coupling, and 0.03 below with it.", "The hull is built from a list of measured and predicted phases of these elements, in the same method. Most of those were relaxed by a learned potential and then loosely by DFT, which in a few left the potential's cell as it was.", "The energies of the metals with a U, and of O₂, F₂ and Cl₂, each have a shift that is fitted to measured formation enthalpies.", "A label such as O1 counts that element's sites, in the structure's order.", "The formation energy is relative to bcc Na, rhombohedral Bi, Ni's fitted energy and O₂'s fitted energy.", "Our list of phases has no other structure of this formula, so none was compared.", "Its gap is called direct or indirect in the zone of the magnetic cell, which is twice as large as the crystal's primitive cell and folds its bands.", "In our tests on oxides of divalent Mn or Ni, the gap in r²SCAN with a U was mostly too narrow, by up to 1.8 eV.", "r²SCAN+U can choose the wrong magnetic order, or give one to a crystal that really has none."], "caution": "Some of these results are doubtful; see the notes after them.", "structure": {"cell": {"a": 6.311, "b": 6.612, "c": 8.845}, "sites": [["Na", "4e", 0, 0.25, 0.6392], ["Bi", "4a", 0, 0, 0], ["Ni", "4c", 0.25, 0.25, 0.25], ["O", "8h", 0, 0.0394, 0.2309], ["O", "8i", 0.223, 0.25, 0.0105]], "relaxed_in": "r²SCAN+U (U = 2.4 eV on Ni)", "before_relaxation": {"source": "a calculated one from the Alexandria database", "space_group": "Imma", "cell": {"a": 6.394, "b": 6.684, "c": 8.993}, "sites": [["Na", "4e", 0, 0.25, 0.6401], ["Bi", "4a", 0, 0, 0], ["Ni", "4c", 0.25, 0.25, 0.25], ["O", "8h", 0, 0.0396, 0.2315], ["O", "8i", 0.2247, 0.25, 0.0107]]}}, "values": {"formation_energy_eV_per_atom": -1.304, "energy_above_hull_meV_per_atom": 24, "band_gap_eV": 0.76, "gap_is_direct": true, "least_direct_gap_eV": 0.76, "density_g_per_cm3": 6.38, "volume_Å3_per_atom": 13.18, "magnetic_order": "antiferromagnetic", "kind_of_order_is_decided_in_this_method": true, "net_moment_μB_per_formula_unit": 0.0, "formation_energy_with_spin_orbit_eV_per_atom": -1.239, "band_gap_with_spin_orbit_eV": 0.78, "dimensions_of_bonding": 3, "is_polar": false, "nearest_neighbours_Å": {"Bi–O": 2.06, "Ni–O": 2.11, "Na–O": 2.19}, "neighbours": {"Na": "4 O (2 at 2.19 and 2 at 2.23 Å) [NaO₄ tetrahedron, angles 106 to 118°]", "Bi": "6 O (2 at 2.06 and 4 at 2.17 Å) [BiO₆ octahedron, angles 81 to 99°]", "Ni": "6 O (4 at 2.11 and 2 at 2.12 Å) [NiO₆ octahedron, angles 82 to 98°]", "O1": "1 Bi at 2.06 Å, 2 Ni at 2.11 Å and 1 Na at 2.23 Å", "O2": "1 Ni at 2.12 Å, 2 Bi at 2.17 Å and 1 Na at 2.19 Å"}, "shortest_distances_of_other_pairs_Å": {"Ni–Ni": 3.16, "Bi–Ni": 3.18, "Bi–Bi": 3.31, "Na–Bi": 3.59, "Na–Na": 3.71, "Na–Ni": 3.79}, "lowest_mixture_of_other_formulas": [{"formula": "NaBiO3", "space_group": "R-3", "share_of_atoms": 0.714, "formation_energy_eV_per_atom": -1.365, "structure_is_from": "the Materials Project"}, {"formula": "NiO", "space_group": "Fm-3m", "share_of_atoms": 0.286, "formation_energy_eV_per_atom": -1.234, "structure_is_from": "the Materials Project"}], "energy_above_that_mixture_meV_per_atom": 24}, "notes_on_the_results": {"notes": ["Through its 4 O, Na shares corners with 6 Bi and 6 Ni. Through its 6 O, Bi shares edges with 2 Bi and 4 Ni, and corners with 6 Na. Through its 6 O, Ni shares edges with 4 Bi and 2 Ni, and corners with 6 Na.", "The relaxed crystal is itself among the listed phases, one from Alexandria.", "Occupations of the d shells' natural orbitals, out of 1 for each spin, with U = 2.4 eV on Ni: Ni, majority 1.00 × 3, 0.99 × 2 and minority 1.00, 0.99, 0.98, 0.15, 0.14.", "Spin–orbit coupling changes the gap by at most a third, and on average narrows the direct gaps by under a third of the least one, so the bands are taken not to be inverted by it. Its band edges weren't searched for again with spin–orbit coupling, so its gap with that may be too wide."]}, "run_times": {"relaxation_and_ground_state": ["The learned potential PET-OMat, first guess at the structure, which DFT may not use (14 atoms): 6 s on 4 vCPUs (AMD EPYC).", "r²SCAN+U single point, 8 runs: from 14 s (14 atoms, 4×4×4 k-mesh, light settings) to 54 s (14 atoms, 192 k-points, spin-polarised) on 4 vCPUs (Intel Xeon), summing to 3.9 min.", "r²SCAN+U single point, 7 runs (spin-polarised): from 4 s (28 atoms, 32 k-points, light settings) to 28 s (28 atoms, 96 k-points) on 16 vCPUs, summing to 88 s.", "r²SCAN+U relaxation (14 atoms, 5×5×5 k-mesh, spin-polarised, 8 steps): 22 s on 16 vCPUs (Intel Xeon).", "r²SCAN+U single point with band energies, 3 runs (28 atoms, spin-polarised): from 7 s (36 k-points, bands at 12 k-points) to 26 s (96 k-points, bands at 16 k-points) on 16 vCPUs, summing to 56 s.", "r²SCAN+U+SOC single point with band energies (28 atoms, 36 k-points, bands at 12 k-points): 83 s on 16 vCPUs (Intel Xeon).", "Together these used 83 vCPU-minutes."]}}